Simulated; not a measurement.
{"formula": "Ho2OsGe2", "space_group": "C2/m", "property": "phonon-limited electrical resistivity", "method": {"name": "Harmonic phonons and their coupling to the electrons by linear response in r²SCAN, without spin–orbit coupling, and then the Boltzmann equation, whose result our own script scales to the converged plasma energy", "program": "our DFT code", "known_error": "In our tests it gave 0.35 to 1.6 times the measured resistivities of 37 compounds, and typically 0.85 times, but no crystal in those tests has 4f moments."}, "notes": ["The mesh of phonons stands for a supercell 13 Å wide. The electrons' smearing of 0.4 eV, with which the phonons were calculated, can hide a weak charge-density wave. For the sums over the Fermi surface, the phonons and their coupling were interpolated onto a much denser mesh.", "The resistivity that is given without an axis is the inverse of the conductivity's mean over directions, the mean free path is a mean too, and the plasma energy a root mean square.", "In our tests on 20 superconductors, λ in r²SCAN was typically 1.5 times the value inferred from experiment.", "The remaining notes are on the crystal's structure and ground state.", "Ho is calculated as trivalent, with its 4f electrons held in the core, so their moment and levels are left out. Its PAW file is pslibrary's, regenerated with an added f projector that was set by agreement with VASP.", "The ground state's values with spin–orbit coupling are our DFT code's without it, plus the changes that VASP finds in r²SCAN, since our DFT code can't add it with our PAW files that hold 4f electrons in the core."], "caution": "Some of these results are doubtful; see the notes after them.", "values": {"resistivity_300K_microohm_cm": 150, "principal_resistivity_300K_microohm_cm": [130, 150, 190], "directions_of_principal_resistivity": ["along b", "at 45° to a", "at 17° to c"], "resistivity_rise_300K_percent_per_K": 0.35, "resistivity_77K_microohm_cm": 29, "resistivity_of_8nm_wire_along_best_of_three_axes_300K_microohm_cm": 180, "current_weighted_mean_free_path_300K_nm": 3.5, "drude_lifetime_300K_fs": 9.1, "electronic_thermal_conductivity_by_wiedemann_franz_300K_W_per_m_K": 4.8, "plasma_energy_eV": 1.9, "principal_plasma_energy_eV": [1.7, 1.9, 2.0], "directions_of_principal_plasma_energy": ["at 7° to c", "at 35° to a", "along b"], "root_mean_square_fermi_speed_1e6_m_per_s": 0.22, "states_of_both_spins_at_fermi_level_per_eV_per_atom": 0.54, "electron_phonon_coupling_lambda": 0.52, "transport_electron_phonon_coupling": 0.51, "phonon_energy_below_which_half_of_the_transport_coupling_lies_meV": 12, "phonon_energy_below_which_half_of_the_resistivity_at_77K_lies_meV": 11}, "structure": {"cell": {"a": 10.698, "b": 4.272, "c": 10.04, "beta": 118.11}, "sites": [["Ho", "4i", 0.0032, 0, 0.1744], ["Ho", "4i", 0.1832, 0, 0.6155], ["Os", "4i", 0.2694, 0, 0.1312], ["Ge", "4i", 0.3575, 0, 0.9388], ["Ge", "4i", 0.4874, 0, 0.6244]], "relaxed_in": "r²SCAN", "starting_structure": "a calculated one from the Materials Project"}, "ground_state": {"method": "r²SCAN", "program": "our DFT code", "energy_above_hull_meV_per_atom": 0, "magnetic_order_without_4f_moments": "none"}, "notes_on_the_results": {"notes": ["The density of states is averaged over much less than 0.1 eV, and a mean over that range differs from it.", "In μΩ cm, the resistivity is 1207 times the transport coupling, λ_tr, over the square of the plasma energy in eV, times 0.97 for how fully 300 K excites the phonons, and times 0.89 for the rest: the current favours the states that scatter least, and the bands change within kT of the Fermi level. The rise with temperature and the value at 77 K are by Ziman's formula, which at 77 K lay 10 to 80% above the full Boltzmann equation in our tests.", "The wire is a square one along b, the best of three directions at right angles, whose walls scatter every electron diffusely. Wires in other directions may differ: in our two tests on cubic metals, they gave up to 7% more in NiAl, and about twice as much in ReO₃.", "The mean free path isn't scaled to the converged plasma energy, and its convergence with the mesh for the Fermi surface wasn't checked. With an eighth of the points on the mesh for the Fermi surface, the resistivity comes out within 1%, and the wire's differs by 1%. The full mesh's density of states is within 3% of the converged one. The phonons' own mesh wasn't refined. At q = (0, 0, 0.5), q = (0.5, 0.5, 0), q = (0.5, 0.5, −0.5), q = (0.5, 0.5, −1) and q = (1, 0, 0) in the reciprocal axes of the cell that is given, where a distortion would double the primitive cell, the phonons are merely interpolated, so an instability there could be missed.", "The Fermi level lies on a narrow peak, where the density of states is 34% above its mean over about 0.2 eV either way. The smeared phonons don't feel that peak, and scattering would wash it out, so λ may be too high. The 4f moments of Ho, which would scatter the carriers too, are left out. Spin–orbit coupling is left out, which may matter with Os."]}, "run_times": {"this_property": ["Our DFT code, r²SCAN single point (10 atoms, 72 k-points): 9 s on 4 vCPUs (Intel Xeon).", "Our DFT code, r²SCAN single point (10 atoms, 480 k-points): 16 s on 16 vCPUs (Intel Xeon).", "Our DFT code, r²SCAN relaxation (10 atoms, 225 k-points, 2 steps): 12 s on 16 vCPUs (Intel Xeon).", "Our DFT code, r²SCAN DFPT electron–phonon coupling with its ground state, Boltzmann resistivity and Eliashberg equations (10 atoms, 324 k-points, 12-point q-mesh, 6,144-point fine k- and q-mesh): 63 min on 60 vCPUs (Intel Xeon).", "Together these used 63 vCPU-hours."]}}